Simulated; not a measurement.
{"property": "core-level binding energies and their shifts (XPS)", "surface": "Ru(0001), with a full layer of H in fcc hollows", "species": "SiMe3(NC4H8) (trimethyl(pyrrolidino)silane), adsorbed whole. No atom of it is within bonding distance of the surface, and it has no ordinary hydrogen bond.", "structure_from": "r²SCAN+rVV10 in our DFT code relaxed it, after a search with a learned potential. It's the lowest structure found in which the adsorbate stays whole, and its reactions, which may lead lower, weren't searched for. In that functional it lies at -0.80 eV from the clean slab and the free adsorbate.", "series": ["Core levels after adsorption of trimethylsilyl compounds, Me3SiX, on Ru(0001), with a full layer of H in fcc hollows, changing the group X", "Core levels after adsorption of SiMe3(NC4H8) on Ru(0001), changing how the surface is ended"], "slab": "The slab was cut from the bulk crystal, with 4 atomic layers. The lowest 2 are held at the bulk's places. Here its cell has 64 Ru, 33 H, Si, 7 C and N in all, on 1.01 nm², which makes 0.99 of the added species per nm².", "definition": "A binding energy is the energy that takes one electron out of that atom's core shell, with the other electrons relaxed and the nuclei held, as in the main line of an X-ray photoelectron spectrum (XPS). It counts from the Fermi level. For a shift from a gas, the clean face's work function is added. A shift is this line less the other, so that a positive one is a higher binding energy. Its initial-state part is the change in the depth of the shell's Kohn–Sham level without a hole, and its final-state part is the rest, which is negative where the hole is better screened. Satellites, multiplets and vibrations are left out.", "method": "Plane-wave PAW DFT in VASP 6.6.1, in r²SCAN, RPBE and PBEsol, all on that one structure, with a cutoff of 450 eV, real-space projectors, Gaussian smearing of 0.15 eV, a shifted 3×3 mesh, and the Coulomb kernel cut off across the vacuum. The PAW files are Ru, H, Si_GW, C and N_GW. Each energy is the difference of two self-consistent total energies, with and without the hole (ΔSCF). The hole is spherical and has no spin, and the rest of the core is frozen. The runs have no spin. The electron goes to the Fermi level. Our own classical correction, for a charge and its mirror image with the calculated dipole, takes out the repulsion of the hole's periodic images. Charges are Bader's, from critic2, and count the hole's own. They're only a rough guide to a shift, since a hole makes its atom's basin swell, and the border between two atoms of one element moves easily. So a species' gain of Bader electrons overstates what the hole draws from the slab, most of all where its atom is bonded to the surface. A bond here is a distance within about 0.4 Å of the sum of two covalent radii.", "scale": "The calculation gives only differences, so each functional is made to match one measured line of each element, which no shift depends on: Si 2p3/2 at 107.1 eV in SiH4 gas (our estimate from the 107.3 eV that Ozaki et al., 2016 give for Si 2p, which we take for the doublet's centre); N 1s at 405.52 eV in NH3 gas (as given by Jana and Herbert, 2023); C 1s at 290.84 eV in CH4 gas (as given by Wang and Chong, 2025); Ru 3d5/2 at 280 eV from the Fermi level in ruthenium (as given by the X-Ray Data Booklet).", "known_errors": "Our lab check was on faces of metals, clean and with atoms or small molecules. r²SCAN missed 19 measured shifts of the substrate's own top atoms by 0.07 eV on average, or 20% of their mean size (RPBE by 0.06 eV and PBEsol by 0.06 eV), and by 0.1 at most, and had the right sign in 15 of the 15 of 0.2 eV or more. It missed 34 binding energies by 0.20 eV on average, or 0.05% (RPBE by 0.26 eV and PBEsol by 0.27 eV), and by 0.7 at most. In a change of those from one species or surface to another it missed by 0.29 eV, or 23% of the changes' mean size. That met our own marks. It had no case like this one, with such a species on this sort of substrate, so these values' errors may be larger. On the molecules by which we chose the PAW files, r²SCAN's shifts differed on average from those of all-electron PySCF, whose whole core relaxes, by 0.18 eV for Si (7%; 6 molecules; 0.11 eV in the final-state part alone), 0.04 eV for N (1%; 8 molecules; 0.02 eV in the final-state part alone), 0.05 eV for C (1%; 10 molecules; 0.03 eV in the final-state part alone) and 0.34 eV for Ru (5%; 3 molecules; 0.07 eV in the final-state part alone). In tests on Al, Cu or Ru, a line moved by 0.02 eV on average and 0.07 at most with the holes twice as far apart, at the same coverage (6 holes, in PBEsol); by 0.01 eV on average and 0.02 at most with a finer k-mesh (6 holes, in PBEsol); by 0.04 eV on average and 0.14 at most with a cutoff of 600 eV and exact projectors (6 holes, in r²SCAN). At the top of a tall species the holes' distance moved one by 0.11 eV. No thicker slab of a metal was tested. No shift of a surface species from a free molecule was checked against measurements, and such a one also has the error of the face's vacuum level. The lines are for this coverage, and include the field of the species in the other cells. In three PBEsol tests outside metals, a quarter of the coverage moved a line by 0.14 to 0.37 eV, or 14 to 27% of the species' change to the vacuum level. A line also depends on its structure: bonds 0.02 Å shorter moved one molecule's Hf 4f by 0.22 eV.", "substrate": {"about": "Its own lines are of a hole in a supercell of 96 atoms of the bulk crystal, at the slab's calculated lattice. The scales' crystals have lattices of their own, so even a pure metal's line can differ a little from the one that sets its scale.", "binding_energy_eV": {"Ru 3d5/2": {"r²SCAN": 279.99, "RPBE": 280.0, "PBEsol": 279.99}}, "clean_face's_work_function_eV": {"r²SCAN": 5.0, "RPBE": 4.84, "PBEsol": 5.03}, "work_function_with_the_species_in_r²SCAN_eV": 4.49}, "lines": [{"line": "Si 2p3/2", "atom": "Si1", "which_is": "Si in SiMe3(NC4H8) (which has no bond to the surface), bonded to N and 3 C", "atoms_like_it_with_itself": 1, "bond_lengths_ang": {"N": [1.75], "C": [1.86, 1.86, 1.88]}, "height_over_the_clean_face's_outermost_heavy_atom_ang": 4.5, "doubt": "With a hole in every cell the work function is under 2 eV, so the species probably draws too many electrons. In one such test, putting the holes twice as far apart cut those by 30%, and the line by 0.11 eV.", "binding_energy_eV": {"r²SCAN": 100.11, "RPBE": 100.15, "PBEsol": 100.1}, "shifts": [{"from": "free SiMe3(NC4H8)'s Si bonded to N and 3 C", "eV": {"r²SCAN": -0.59, "RPBE": -0.63, "PBEsol": -0.58}, "initial-state_part_in_r²SCAN_eV": 0.68, "final-state_part_in_r²SCAN_eV": -1.27}], "in_r²SCAN": {"bader_charge_without_and_with_the_hole_e": [2.87, 2.17], "species'_gain_of_bader_electrons_with_the_hole": 0.23, "correction_for_the_hole's_images_already_included_eV": -0.39}}, {"line": "N 1s", "atom": "N2", "which_is": "N in SiMe3(NC4H8) (which has no bond to the surface), bonded to 2 C and Si", "atoms_like_it_with_itself": 1, "bond_lengths_ang": {"C": [1.47, 1.47], "Si": [1.75]}, "height_over_the_clean_face's_outermost_heavy_atom_ang": 3.8, "doubt": "With a hole in every cell the work function is under 2 eV, so the species probably draws too many electrons. In one such test, putting the holes twice as far apart cut those by 30%, and the line by 0.11 eV.", "binding_energy_eV": {"r²SCAN": 397.53, "RPBE": 397.61, "PBEsol": 397.69}, "shifts": [{"from": "free SiMe3(NC4H8)'s N bonded to 2 C and Si", "eV": {"r²SCAN": -0.81, "RPBE": -0.85, "PBEsol": -0.78}, "initial-state_part_in_r²SCAN_eV": 0.94, "final-state_part_in_r²SCAN_eV": -1.75}], "in_r²SCAN": {"bader_charge_without_and_with_the_hole_e": [-1.47, -1.3], "species'_gain_of_bader_electrons_with_the_hole": 0.24, "correction_for_the_hole's_images_already_included_eV": -0.27}}, {"line": "C 1s", "atom": "C3", "which_is": "C in SiMe3(NC4H8) (which has no bond to the surface), bonded to 2 H, N and C", "atoms_like_it_with_itself": 2, "bond_lengths_ang": {"H": [1.09, 1.1], "N": [1.47], "C": [1.53]}, "height_over_the_clean_face's_outermost_heavy_atom_ang": 3.9, "doubt": "With a hole in every cell the work function is under 2 eV, so the species probably draws too many electrons. In one such test, putting the holes twice as far apart cut those by 30%, and the line by 0.11 eV.", "binding_energy_eV": {"r²SCAN": 284.98, "RPBE": 285.03, "PBEsol": 285.0}, "shifts": [{"from": "free SiMe3(NC4H8)'s C bonded to 2 H, N and C", "eV": {"r²SCAN": -1.03, "RPBE": -1.08, "PBEsol": -1.02}, "initial-state_part_in_r²SCAN_eV": 0.57, "final-state_part_in_r²SCAN_eV": -1.6}], "in_r²SCAN": {"bader_charge_without_and_with_the_hole_e": [0.4, -0.73], "species'_gain_of_bader_electrons_with_the_hole": 0.25, "correction_for_the_hole's_images_already_included_eV": -0.24}}, {"line": "C 1s", "atom": "C4", "which_is": "C in SiMe3(NC4H8) (which has no bond to the surface), bonded to 3 H and Si", "atoms_like_it_with_itself": 3, "bond_lengths_ang": {"H": [1.09, 1.09, 1.09], "Si": [1.86]}, "height_over_the_clean_face's_outermost_heavy_atom_ang": 4.1, "doubt": "With a hole in every cell the work function is under 2 eV, so the species probably draws too many electrons. In one such test, putting the holes twice as far apart cut those by 30%, and the line by 0.11 eV.", "binding_energy_eV": {"r²SCAN": 283.75, "RPBE": 283.84, "PBEsol": 283.78}, "shifts": [{"from": "free SiMe3(NC4H8)'s C bonded to 3 H and Si", "eV": {"r²SCAN": -0.82, "RPBE": -0.86, "PBEsol": -0.82}, "initial-state_part_in_r²SCAN_eV": 0.55, "final-state_part_in_r²SCAN_eV": -1.37}], "in_r²SCAN": {"bader_charge_without_and_with_the_hole_e": [-0.7, -1.42], "species'_gain_of_bader_electrons_with_the_hole": 0.24, "range_of_the_like_atoms'_initial-state_shifts_from_this_one_eV": [-0.01, 0.04], "correction_for_the_hole's_images_already_included_eV": -0.29}}, {"line": "C 1s", "atom": "C5", "which_is": "C in SiMe3(NC4H8) (which has no bond to the surface), bonded to 2 H and 2 C", "atoms_like_it_with_itself": 2, "bond_lengths_ang": {"H": [1.09, 1.09], "C": [1.53, 1.53]}, "height_over_the_clean_face's_outermost_heavy_atom_ang": 3.8, "binding_energy_eV": {"r²SCAN": 284.3, "RPBE": 284.38, "PBEsol": 284.36}, "shifts": [{"from": "free SiMe3(NC4H8)'s C bonded to 2 H and 2 C", "eV": {"r²SCAN": -1.1, "RPBE": -1.14, "PBEsol": -1.09}, "initial-state_part_in_r²SCAN_eV": 0.48, "final-state_part_in_r²SCAN_eV": -1.58}], "in_r²SCAN": {"bader_charge_without_and_with_the_hole_e": [0.04, -1.08], "species'_gain_of_bader_electrons_with_the_hole": 0.25, "correction_for_the_hole's_images_already_included_eV": -0.22}}], "agreement_of_the_functionals": {"shifts_whose_sign_they_agree_on": 5, "shifts_whose_sign_they_disagree_on": 0, "their_mean_span": "0.06 eV, or 6% of the shifts' mean size"}, "structure": {"about": "In Å, with z along the outward normal. The atoms with lines are numbered, and the rest of the species and the slab's nearest atoms follow.", "cell_ang": [[10.788, 0.0, 0.0], [-5.394, 9.343, 0.0], [0.0, 0.0, 24.0]], "atoms": ["Si1 0.00 0.00 0.00", "N2 -0.40 1.51 -0.78", "C3 0.51 2.65 -0.65", "C4 -1.34 -1.23 -0.42", "C5 -1.70 3.51 -0.69", "H -1.46 -1.32 -1.50", "H -1.08 -2.22 -0.03", "H -2.30 -0.95 0.00", "C 1.67 -0.59 -0.58", "H 1.62 -0.98 -1.60", "H 2.42 0.21 -0.57", "H 2.03 -1.39 0.07", "C 0.05 0.25 1.86", "H 0.27 -0.69 2.38", "H 0.83 0.96 2.14", "H -0.90 0.62 2.24", "C -0.33 3.79 -0.07", "C -1.79 1.98 -0.67", "H -2.53 3.98 -0.16", "H -1.72 3.87 -1.72", "H 0.06 4.77 -0.32", "H -0.38 3.70 1.02", "H 0.91 2.95 -1.64", "H 1.38 2.41 -0.03", "H -2.26 1.64 0.26", "H -2.40 1.60 -1.50", "H -0.23 2.79 -3.52", "H -1.56 5.15 -3.52", "H 2.49 -1.89 -3.52", "H -2.93 2.79 -3.52", "H -0.21 -1.88 -3.51", "H 2.48 2.78 -3.50", "H -1.58 0.45 -3.50", "H 1.14 0.47 -3.51", "H -2.92 -1.88 -3.51", "Ru -1.57 3.57 -4.54", "H 1.13 5.13 -3.50", "H -4.27 0.46 -3.50", "Ru 1.13 3.57 -4.53", "Ru 1.13 -1.10 -4.54", "Ru -1.57 -1.10 -4.54", "Ru -2.92 1.23 -4.54", "H 3.82 0.46 -3.50", "H -4.26 5.13 -3.50", "H 3.83 5.13 -3.50", "Ru -0.22 1.23 -4.53"]}, "run_times": ["the ground state of a slab in VASP, in PBEsol and then RPBE and then r²SCAN (106 atoms): 2,576 s on 16 vCPUs (AMD EPYC).", "a core hole of a slab in VASP, in PBEsol and then RPBE and then r²SCAN, 5 runs (106 atoms): 1,187 to 1,919 s each on 16 vCPUs (AMD EPYC, Intel Xeon)."]}